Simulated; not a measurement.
{"formula": "PbCuAs2O7", "space_group": "P2_1/c", "property": "magnetic ground state among collinear orders", "method": {"name": "r²SCAN+U (U = 3 eV on Cu)", "program": "dft", "known_error": "It can choose the wrong order, or give one to a crystal that really has none, and on three antiferromagnets of divalent Cu in our tests, r²SCAN with a U made the strongest coupling 1.3 to 1.9 times the measured one. Its competing phases and elements may have used any of our builds. Put on one zero, their energies agreed within 0.13 meV per atom in nine of ten, but about one magnetic run in fifty ended in another state."}, "notes": ["The moments are spins alone, and a site's is that within a sphere whose radius is about 0.4 of its atom's shortest bond.", "A label such as O3 counts that element's sites, in the structure's order.", "The values with spin–orbit coupling rest on a further run, with no atom moved and the spins started along c. All the others leave it out.", "In our tests on ten oxides and oxychlorides of divalent Cu, the gap in r²SCAN with a U missed measured ones by 0.4 eV on average, and was from 1.0 too narrow to 0.4 too wide.", "Where Cu is beyond divalent, the gap and the moments can be false: r²SCAN with a U gave both to LaCuO₃, whose films are paramagnetic metals (Wang et al., arXiv:2504.07369, 2025)."], "caution": "Some of these results are doubtful; see the notes after them.", "structure": {"cell": {"a": 5.588, "b": 8.413, "c": 14.018, "beta": 111.62}, "sites": [["Pb", "4e", 0.0177, 0.1828, 0.2253], ["Cu", "4e", 0.3189, 0.6354, 0.6172], ["As", "4e", 0.3349, 0.1901, 0.0083], ["As", "4e", 0.4088, 0.0264, 0.6589], ["O", "4e", 0.0939, 0.1752, 0.8954], ["O", "4e", 0.1575, 0.047, 0.6947], ["O", "4e", 0.2811, 0.0977, 0.1056], ["O", "4e", 0.3266, 0.6207, 0.7614], ["O", "4e", 0.3295, 0.1047, 0.5364], ["O", "4e", 0.3629, 0.6504, 0.485], ["O", "4e", 0.4992, 0.1617, 0.3469]], "relaxed_in": "r²SCAN+U (U = 3 eV on Cu)", "starting_structure": "a calculated one from the Materials Project"}, "values": {"magnetic_order": "antiferromagnetic", "kind_of_order_is_decided_in_this_method": true, "net_moment_μB_per_formula_unit": 0.0, "site_moments_μB": {"Cu": [0.73, -0.73], "O3": [0.05, -0.05], "O4": [0.04, -0.04], "O6": [0.06, -0.06], "O7": [0.05, -0.05]}, "with_spin_orbit": {"sizes_of_spin_moments_μB": {"Cu": 0.73}}, "without_it_on_the_same_k_points": {"sizes_of_spin_moments_μB": {"Cu": 0.73}}, "list_of_orders": [{"order": "spins opposed in none of the Cu–Cu pairs at 4.48 Å, all at 5.00 Å and all at 5.49 Å", "energy_meV_per_magnetic_atom": -1.4}, {"order": "the ground state's order (spins opposed in all of the Cu–Cu pairs at 4.48 Å, all at 5.00 Å and all at 5.49 Å)", "energy_meV_per_magnetic_atom": -1.3}, {"order": "spins opposed in none of the Cu–Cu pairs at 4.48 Å, none at 5.00 Å and all at 5.49 Å", "energy_meV_per_magnetic_atom": -1.2}, {"order": "spins opposed in all of the Cu–Cu pairs at 4.48 Å, none at 5.00 Å and all at 5.49 Å", "energy_meV_per_magnetic_atom": -1.2}, {"order": "parallel spins", "energy_meV_per_magnetic_atom": 0}]}, "ground_state": {"method": "r²SCAN+U", "program": "dft", "energy_above_hull_meV_per_atom": 0}, "notes_on_the_results": {"notes": ["By their coarse meshes of k-points, the list's energies can be several meV off.", "Spins are opposed in all of the Cu–Cu pairs at 4.48 Å and in all at 5.00 Å. The spins form alternating (001) layers, 3.1 to 3.5 Å apart.", "This is the lowest state found from 14 collinear starts. The list's distances and energies, per Cu, are from rougher runs with fewer k-points, on the structure relaxed from parallel spins. With the full k-points, and relaxed only where that promised a gain, this state lies 1.3 meV per Cu below parallel spins. Relaxing this order promised next to no gain, so its structure is the one to which the parallel start relaxed. The order that is lowest in the list has no final run to set against this one, so the pattern of the opposed spins is in doubt. The list leaves out further states, from −0.8 up.", "The electrons with a U may settle in several states, and this is the lowest that a search found in this cell."]}}